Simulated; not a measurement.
{"formula": "SrAs2O6", "space_group": "P-31m", "property": "point defect", "of": {"defect": "interstitial Sr"}, "method": {"name": "r²SCAN supercell at one k-point, searched from several starting structures in PBEsol, corrected for its size, and set against HSE06's band edges", "program": "VASP 6.6.1, with our DFT code for the band edges and the permittivity, and pydefect 0.10.1 for the correction"}, "notes": ["Charges from +2 to 0 were calculated, in a supercell of 72 atoms whose images lie 9.7 Å apart. There, at one mean-value k-point, away from Γ, VASP relaxed seven defect structures with PBEsol, and then, with r²SCAN, the best at each charge that the defect held. A relaxation stops, often at its first step in the second functional, once it is predicted to gain under 4 meV more in the first or 8 meV in the second, and that gain is counted. One that runs out of steps may have up to 50 meV left. The size correction (after Kumagai and Oba) uses a static permittivity of 6.9 to 11.0 by axis.", "Only its likeliest places were calculated, so a lower one may have been missed. Only the nearest neighbours are listed, so longer bonds may be left out. HSE06 often makes so wide a gap too narrow, by a few tenths of an eV or, in the widest, by over 2 eV, so levels may lie further from one edge or both than is given, and one just inside the true gap may be missed. The edges' error also passes into the formation energies of charged states, and of those with a shallow or localised carrier.", "The remaining notes are on the crystal's structure and ground state.", "The gap in r²SCAN is typically 20 to 30% too narrow, by our tests."], "caution": "Some of these results are doubtful; see the notes after them.", "values": {"host_band_gap_eV": 5.59, "stable_charges": [2, 0], "further_charges_may_be_stable": true, "transition_levels": [{"charges": "+2/0", "above_valence_band_eV": 3.81, "below_conduction_band_eV": 1.78}], "formation_energy_with_fermi_level_at_valence_band_top_eV": {"+2": -1.78, "+1": 2.39, "0": 5.85}, "formation_energy_with_fermi_level_in_mid_gap_eV": 3.81, "growth_for_these_energies": {"favours_the_defect": "most", "chemical_potentials_from_elements_at_0_K_eV": {"Sr": -5.98}, "in_equilibrium_with": ["solid As₂O₃ from the Materials Project", "solid Sr₃(AsO₄)₂ from the Materials Project"]}, "opposite_growth": {"chemical_potentials_from_elements_at_0_K_eV": {"Sr": -7.76}, "in_equilibrium_with": ["O₂ gas at 1000 K and 1 bar", "solid AsO₂ from the Materials Project"], "adds_to_formation_energy_eV": 1.78}, "capture_of_a_carrier": {"charge_before": 0, "captures": "hole", "zero_phonon_line_eV": 3.46, "relaxation_energy_eV": 1.21, "mean_phonon_energy_meV": 52, "huang_rhys_factor": 23.1, "classical_barrier_to_nonradiative_capture_eV": 1.05, "emission_peak_if_radiative_eV": 2.25, "emission_width_at_300_K_eV": 0.68}}, "structure": {"cell": {"a": 4.871, "c": 5.461}, "sites": [["Sr", "1a", 0, 0, 0], ["As", "2d", "1/3", "2/3", 0.5], ["O", "6k", 0.3829, 0, 0.31]], "relaxed_in": "r²SCAN", "starting_structure": "a calculated one from the Materials Project"}, "ground_state": {"method": "r²SCAN", "program": "our DFT code", "energy_above_hull_meV_per_atom": 0, "magnetic_order": "none"}, "notes_on_the_results": {"notes": ["Aligned by the mean electrostatic potential, HSE06's valence-band top lies 0.84 eV below r²SCAN's, and its conduction-band bottom 0.38 eV above r²SCAN's, whose gap is 4.37 eV with the supercell's settings. Unless it is said below, a deep level stays put while those edges move, so its depth changes by that edge's shift.", "The level (+2/0) takes more than one electron at once (negative U), and there the charge +1 lies 0.35 eV higher.", "At a charge of +2, it has 6 O at 2.38 Å. At a charge of 0, it has 6 O at 2.38 to 2.57 Å and 1 As at 2.76 Å.", "From its element at 0 K, whatever else that would form, it costs 5.98 eV less.", "At a charge of 0 the defect can capture a hole from the valence-band top, which frees 3.46 eV. The atoms then move, by 3.6 amu^½ Å in mass-weighted distance, and give 1.21 eV to phonons, so the emission peaks at 2.25 eV. Of that relaxation, 0.35 eV is the correction for the cell's size, mostly for the ions' polarisation beyond it. The motion and its forces are only those within the cell. By the forces that set off that motion, the phonons' mean energy is 52 meV, and so the Huang–Rhys factor is 23. That makes the band 0.59 eV wide at half its height in the cold, and 0.68 eV at 300 K. The two states' parabolas cross 1.0 eV up, which is the classical barrier to capture without light. Any error in HSE06's gap passes into these energies. This capture is at the level (+1/0), 3.46 eV above the valence-band top and 2.13 eV below the conduction-band bottom. That isn't among the levels above, since the state at a charge of +1 misses being stable by 0.35 eV where it comes nearest. In that state, with one unpaired electron and 77% of the atoms' spin on one As and three O, it has 6 O at 2.37 to 2.48 Å and 1 As at 2.85 Å. Stiff modes rule the phonons' mean energy, so the Huang–Rhys factor is a lower bound. The hole is taken from its band's edge, though by this method it first traps itself in this crystal, by 0.89 eV, which would lower the zero-phonon line by as much. In our tests in GaN, this method's emission peaks were 0.15 to 0.9 eV too low.", "No run was made at a negative charge, since the search stops where PBEsol shows no level of the defect's own for more electrons, so such a state isn't ruled out.", "O₂ is taken as no richer than at 1000 K and 1 bar, and all else is at 0 K. With the Fermi level less than 0.89 eV above the valence-band top its energy is below zero, so it would form until it had pushed the Fermi level back.", "Another form of this crystal is 1 meV per atom lower, so this one may be unstable to a distortion that this supercell can't hold."], "on_the_method": {"known_error": "This sort of defect wasn't checked systematically, but donors' levels deeper than 0.1 eV were 0.4 eV from measured ones on average, and anion vacancies' 0.6 eV; formation energies were 0.5 eV off for Schottky and Frenkel pairs, nearly all in halides, and a like calculation of neutral oxygen vacancies was 0.8 eV off."}}, "run_times": {"this_property": ["Our DFT code, r²SCAN single point (9 atoms, 96 k-points): 3 s on 4 vCPUs (AMD EPYC 9R45).", "Our DFT code, HSE06 single point with band energies (9 atoms, 4×4×4 k-mesh, bands at 5 k-points): 32 s on 16 vCPUs (Intel Xeon).", "Our DFT code, r²SCAN single point with band energies (9 atoms, 6×6×6 k-mesh, bands at 4 k-points): 6 s on 4 vCPUs (Intel Xeon).", "Our DFT code, r²SCAN DFPT Γ-point phonons, permittivity and Born charges with their ground state (9 atoms, 96 k-points, further k-points of its own for the field's response): 12 s on 16 vCPUs (AMD EPYC).", "pydefect, finite-size charge corrections, 9 runs: 2 s each on 4 vCPUs (Intel Xeon), summing to 18 s.", "Its runs, timed or not, include those on the perfect crystal, and any on an element, but not those behind its hull of competing phases."]}}